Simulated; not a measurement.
{"property": "core-level binding energies and their shifts (XPS)", "surface": "Mo(110), with half a layer of O in threefold hollows (2×1)", "species": "MoCl5 (molybdenum pentachloride), after a reaction on the surface. It is split into Cl4Mo (bonded to the surface's Mo and O) and Cl (bonded to the surface's Mo). Within the adsorbate 1 Mo–Cl bond opened.", "structure_from": "r²SCAN+rVV10 in our DFT code relaxed it, after a search with a learned potential. That search was for the whole adsorbate and met this product on the way, so other products may lie lower, and the barrier to it wasn't calculated. In that functional it lies at -4.39 eV from the clean slab and the free adsorbate.", "series": ["Core levels of the products of the adsorption of compounds of Mo on Mo(110), with half a layer of O in threefold hollows (2×1), changing the ligands", "Core levels of the products of the adsorption of the compounds MCl5 on Mo(110), with half a layer of O in threefold hollows (2×1), changing the central atom M", "Core levels of the products of the adsorption of MoCl5 on metals with adsorbed O, changing the metal, with its usual cover of O", "Core levels of the products of the adsorption of MoCl5 on the metals, nitrides and oxides that meet in selective deposition, changing the surface"], "slab": "The slab was cut from the bulk crystal, with 4 atomic layers. The lowest 2 are held at the bulk's places. Here its cell has 65 Mo, 8 O and 5 Cl in all, on 1.12 nm², which makes 0.89 of the added species per nm². The pattern of O is borrowed from W(110).", "definition": "A binding energy is the energy that takes one electron out of that atom's core shell, with the other electrons relaxed and the nuclei held, as in the main line of an X-ray photoelectron spectrum (XPS). It counts from the Fermi level. For a shift from a gas, the clean face's work function is added. A shift is this line less the other, so that a positive one is a higher binding energy. Its initial-state part is the change in the depth of the shell's Kohn–Sham level without a hole, and its final-state part is the rest, which is negative where the hole is better screened. Satellites, multiplets and vibrations are left out.", "method": "Plane-wave PAW DFT in VASP 6.6.1, in r²SCAN, RPBE and PBEsol, all on that one structure, with a cutoff of 450 eV, real-space projectors, Gaussian smearing of 0.15 eV, a Γ-centred 3×3 mesh, and the Coulomb kernel cut off across the vacuum. The PAW files are Mo_sv, O and Cl_GW. Each energy is the difference of two self-consistent total energies, with and without the hole (ΔSCF). The hole is spherical and has no spin, and the rest of the core is frozen. The runs are spin-polarised, with a free moment. The electron goes to the Fermi level. Our own classical correction, for a charge and its mirror image with the calculated dipole, takes out the repulsion of the hole's periodic images. Charges are Bader's, from critic2, and count the hole's own. They're only a rough guide to a shift, since a hole makes its atom's basin swell, and the border between two atoms of one element moves easily. So a species' gain of Bader electrons overstates what the hole draws from the slab, most of all where its atom is bonded to the surface. A bond here is a distance within about 0.4 Å of the sum of two covalent radii.", "scale": "The calculation gives only differences, so each functional is made to match one measured line of each element, which no shift depends on: Mo 3d5/2 at 227.9 eV from the Fermi level in molybdenum (as given by the X-Ray Data Booklet); Cl 2p3/2 at 207.39 eV in HCl gas (as given by Beach, 1985); O 1s at 539.9 eV in H2O gas (as given by Ozaki et al., 2016).", "known_errors": "Our lab check was on faces of metals, clean and with atoms or small molecules. r²SCAN missed 19 measured shifts of the substrate's own top atoms by 0.07 eV on average, or 20% of their mean size (RPBE by 0.06 eV and PBEsol by 0.06 eV), and by 0.1 at most, and had the right sign in 15 of the 15 of 0.2 eV or more. It missed 34 binding energies by 0.20 eV on average, or 0.05% (RPBE by 0.26 eV and PBEsol by 0.27 eV), and by 0.7 at most. In a change of those from one species or surface to another it missed by 0.29 eV, or 23% of the changes' mean size. That met our own marks. It had no case like this one, with such a species on this sort of substrate, so these values' errors may be larger. A transition metal's own line in a compound is less sure: r²SCAN missed 6 measured shifts of Ti, Cr, Fe and Co between gases by 0.45 eV on average, or 18% (HSE06 by 0.30 eV). On the molecules by which we chose the PAW files, r²SCAN's shifts differed on average from those of all-electron PySCF, whose whole core relaxes, by 0.17 eV for Mo (3%; 4 molecules; 0.04 eV in the final-state part alone), 0.09 eV for Cl (3%; 7 molecules; 0.03 eV in the final-state part alone) and 0.03 eV for O (2%; 8 molecules; 0.05 eV in the final-state part alone). In tests on Al, Cu or Ru, a line moved by 0.02 eV on average and 0.07 at most with the holes twice as far apart, at the same coverage (6 holes, in PBEsol); by 0.01 eV on average and 0.02 at most with a finer k-mesh (6 holes, in PBEsol); by 0.04 eV on average and 0.14 at most with a cutoff of 600 eV and exact projectors (6 holes, in r²SCAN). At the top of a tall species the holes' distance moved one by 0.11 eV. No thicker slab of a metal was tested. No shift of a surface species from a free molecule was checked against measurements, and such a one also has the error of the face's vacuum level. The lines are for this coverage, and include the field of the species in the other cells. In three PBEsol tests outside metals, a quarter of the coverage moved a line by 0.14 to 0.37 eV, or 14 to 27% of the species' change to the vacuum level. A line also depends on its structure: bonds 0.02 Å shorter moved one molecule's Hf 4f by 0.22 eV.", "substrate": {"about": "Its own lines are of a hole in a supercell of 64 atoms of the bulk crystal, at the slab's calculated lattice. The scales' crystals have lattices of their own, so even a pure metal's line can differ a little from the one that sets its scale.", "binding_energy_eV": {"Mo 3d5/2": {"r²SCAN": 227.9, "RPBE": 227.9, "PBEsol": 227.9}}, "clean_face's_work_function_eV": {"r²SCAN": 5.09, "RPBE": 4.9, "PBEsol": 5.16}, "work_function_with_the_species_in_r²SCAN_eV": 5.85}, "lines": [{"line": "Mo 3d5/2", "atom": "Mo1", "which_is": "Mo in Cl4Mo, bonded to 4 Cl, and to 2 O of the surface", "atoms_like_it_with_itself": 1, "bond_lengths_ang": {"Cl": [2.28, 2.28, 2.43, 2.63], "surface O": [2.1, 2.14]}, "height_over_the_clean_face's_outermost_heavy_atom_ang": 1.7, "doubt": "The atom has a moment, so its measured line is split by the hole's spin, and this is only about the mean of those parts.", "binding_energy_eV": {"r²SCAN": 228.74, "RPBE": 228.72, "PBEsol": 228.71}, "shifts": [{"from": "the substrate's own line", "eV": {"r²SCAN": 0.84, "RPBE": 0.82, "PBEsol": 0.81}, "initial-state_part_in_r²SCAN_eV": 0.82, "final-state_part_in_r²SCAN_eV": 0.02}, {"from": "free Mo(CO)6's Mo bonded to 6 C", "eV": {"r²SCAN": -1.02, "RPBE": -1.09, "PBEsol": -0.93}, "initial-state_part_in_r²SCAN_eV": 1.88, "final-state_part_in_r²SCAN_eV": -2.9}], "in_r²SCAN": {"bader_charge_without_and_with_the_hole_e": [1.86, 1.6], "species'_gain_of_bader_electrons_with_the_hole": 1.07, "moment_without_and_with_the_hole_muB": [1.92, 2.55], "correction_for_the_hole's_images_already_included_eV": 0.0}}, {"line": "Cl 2p3/2", "atom": "Cl2", "which_is": "Cl, bonded to 3 Mo of the surface", "atoms_like_it_with_itself": 1, "bond_lengths_ang": {"surface Mo": [2.47, 2.58, 2.61]}, "height_over_the_clean_face's_outermost_heavy_atom_ang": 0.8, "binding_energy_eV": {"r²SCAN": 198.84, "RPBE": 198.93, "PBEsol": 198.99}, "shifts": [{"from": "free HCl's Cl bonded to H", "eV": {"r²SCAN": -3.45, "RPBE": -3.56, "PBEsol": -3.24}, "initial-state_part_in_r²SCAN_eV": 0.86, "final-state_part_in_r²SCAN_eV": -4.31}], "in_r²SCAN": {"bader_charge_without_and_with_the_hole_e": [-0.53, -0.02], "species'_gain_of_bader_electrons_with_the_hole": 0.57, "correction_for_the_hole's_images_already_included_eV": 0.0}}, {"line": "Cl 2p3/2", "atom": "Cl3", "which_is": "Cl in Cl4Mo, bonded to Mo, and to 3 Mo of the surface", "atoms_like_it_with_itself": 1, "bond_lengths_ang": {"Mo": [2.63], "surface Mo": [2.64, 2.67, 2.92]}, "height_over_the_clean_face's_outermost_heavy_atom_ang": 1.0, "binding_energy_eV": {"r²SCAN": 199.04, "RPBE": 199.09, "PBEsol": 199.17}, "shifts": [{"from": "free HCl's Cl bonded to H", "eV": {"r²SCAN": -3.26, "RPBE": -3.39, "PBEsol": -3.07}, "initial-state_part_in_r²SCAN_eV": 1.01, "final-state_part_in_r²SCAN_eV": -4.27}], "in_r²SCAN": {"bader_charge_without_and_with_the_hole_e": [-0.59, -0.05], "species'_gain_of_bader_electrons_with_the_hole": 0.61, "correction_for_the_hole's_images_already_included_eV": 0.0}}, {"line": "Cl 2p3/2", "atom": "Cl4", "which_is": "Cl in Cl4Mo, bonded to Mo, and to Mo of the surface", "atoms_like_it_with_itself": 1, "bond_lengths_ang": {"Mo": [2.43], "surface Mo": [2.63]}, "height_over_the_clean_face's_outermost_heavy_atom_ang": 1.3, "binding_energy_eV": {"r²SCAN": 198.61, "RPBE": 198.7, "PBEsol": 198.76}, "shifts": [{"from": "free HCl's Cl bonded to H", "eV": {"r²SCAN": -3.68, "RPBE": -3.79, "PBEsol": -3.47}, "initial-state_part_in_r²SCAN_eV": 0.57, "final-state_part_in_r²SCAN_eV": -4.25}], "in_r²SCAN": {"bader_charge_without_and_with_the_hole_e": [-0.55, -0.02], "species'_gain_of_bader_electrons_with_the_hole": 0.64, "correction_for_the_hole's_images_already_included_eV": 0.0}}, {"line": "Cl 2p3/2", "atom": "Cl5", "which_is": "Cl in Cl4Mo, bonded to Mo", "atoms_like_it_with_itself": 2, "bond_lengths_ang": {"Mo": [2.28]}, "height_over_the_clean_face's_outermost_heavy_atom_ang": 3.2, "binding_energy_eV": {"r²SCAN": 197.37, "RPBE": 197.62, "PBEsol": 197.71}, "shifts": [{"from": "free HCl's Cl bonded to H", "eV": {"r²SCAN": -4.92, "RPBE": -4.87, "PBEsol": -4.53}, "initial-state_part_in_r²SCAN_eV": -0.82, "final-state_part_in_r²SCAN_eV": -4.1}], "in_r²SCAN": {"bader_charge_without_and_with_the_hole_e": [-0.5, 0.04], "species'_gain_of_bader_electrons_with_the_hole": 0.76, "correction_for_the_hole's_images_already_included_eV": -0.06}}, {"line": "Mo 3d5/2", "atom": "Mo6", "which_is": "surface Mo bonded to O and 10 Mo, and to Cl of the species", "atoms_like_it_with_itself": 5, "bond_lengths_ang": {"O": [2.11], "Mo": "2.59 to 3.22", "species Cl": [2.67]}, "height_over_the_clean_face's_outermost_heavy_atom_ang": -1.1, "binding_energy_eV": {"r²SCAN": 228.12, "RPBE": 228.07, "PBEsol": 228.06}, "shifts": [{"from": "the substrate's own line", "eV": {"r²SCAN": 0.22, "RPBE": 0.17, "PBEsol": 0.17}, "initial-state_part_in_r²SCAN_eV": 0.36, "final-state_part_in_r²SCAN_eV": -0.14}], "in_r²SCAN": {"bader_charge_without_and_with_the_hole_e": [0.43, 0.0], "range_of_the_like_atoms'_initial-state_shifts_from_this_one_eV": [-0.13, 0.08], "correction_for_the_hole's_images_already_included_eV": 0.0}}, {"line": "O 1s", "atom": "O7", "which_is": "surface O bonded to 3 Mo, and to Mo of the species", "atoms_like_it_with_itself": 2, "bond_lengths_ang": {"Mo": [2.05, 2.11, 2.15], "species Mo": [2.14]}, "height_over_the_clean_face's_outermost_heavy_atom_ang": 0.1, "binding_energy_eV": {"r²SCAN": 530.57, "RPBE": 530.67, "PBEsol": 530.95}, "in_r²SCAN": {"bader_charge_without_and_with_the_hole_e": [-1.17, -0.79], "range_of_the_like_atoms'_initial-state_shifts_from_this_one_eV": [0.0, 0.08], "correction_for_the_hole's_images_already_included_eV": 0.0}}, {"line": "Mo 3d5/2", "atom": "Mo8", "which_is": "surface Mo bonded to 2 O and 10 Mo, and to Cl of the species", "atoms_like_it_with_itself": 2, "bond_lengths_ang": {"O": [2.03, 2.05], "Mo": "2.64 to 3.17", "species Cl": [2.92]}, "height_over_the_clean_face's_outermost_heavy_atom_ang": -1.1, "binding_energy_eV": {"r²SCAN": 228.25, "RPBE": 228.2, "PBEsol": 228.2}, "shifts": [{"from": "the substrate's own line", "eV": {"r²SCAN": 0.35, "RPBE": 0.3, "PBEsol": 0.3}, "initial-state_part_in_r²SCAN_eV": 0.44, "final-state_part_in_r²SCAN_eV": -0.09}], "in_r²SCAN": {"bader_charge_without_and_with_the_hole_e": [0.67, 0.21], "range_of_the_like_atoms'_initial-state_shifts_from_this_one_eV": [0.0, 0.12], "correction_for_the_hole's_images_already_included_eV": 0.0}}], "agreement_of_the_functionals": {"shifts_whose_sign_they_agree_on": 8, "shifts_whose_sign_they_disagree_on": 0, "their_mean_span": "0.21 eV, or 9% of the shifts' mean size"}, "clean_face's_top_atoms'_binding_energies_in_r²SCAN_eV": ["O bonded to 3 Mo, 0.0 Å deep: 530.12", "Mo bonded to 2 O and 10 Mo, 1.1 Å deep: 228.29", "Mo bonded to O and 10 Mo, 1.2 Å deep: 228.05", "Mo bonded to 14 Mo, 3.4 Å deep: 228.01"], "structure": {"about": "In Å, with z along the outward normal. The atoms with lines are numbered, and the rest of the species and the slab's nearest atoms follow.", "cell_ang": [[10.891, 0.0, 0.0], [-3.63, 10.268, 0.0], [0.0, 0.0, 21.0]], "atoms": ["Mo1 0.00 0.00 0.00", "Cl2 -4.23 3.88 -0.88", "Cl3 -2.33 -1.02 -0.65", "Cl4 2.26 0.82 -0.37", "Cl5 -0.72 1.58 1.48", "Mo6 -1.24 -2.19 -2.79", "O7 -0.60 1.25 -1.62", "Mo8 -3.88 -2.21 -2.83", "Cl 0.57 -1.70 1.41", "O -5.29 -1.27 -1.71", "Mo 0.71 0.36 -2.92", "O -4.41 -3.84 -1.69", "O 0.28 -1.26 -1.65", "Mo -0.18 2.92 -2.85", "Mo -2.21 0.48 -2.81", "Mo -2.98 2.94 -2.79", "Mo -5.67 2.95 -2.80", "Mo -4.00 5.64 -2.79", "Mo 3.30 0.43 -2.76", "Mo -4.76 -3.46 -5.02", "Mo -2.98 -4.75 -2.82", "Mo -2.04 -3.46 -5.06", "Mo -4.79 0.38 -2.83", "O -1.50 3.84 -1.69", "Mo -2.94 -0.88 -5.05", "Mo -0.23 -0.90 -5.01", "Mo -6.71 -2.08 -2.89", "Mo 1.63 -2.23 -2.84", "O -6.10 1.31 -1.66", "O -3.49 -6.38 -1.71", "O 1.17 -3.82 -1.68", "Mo -5.79 -4.68 -2.88", "Mo -5.68 -0.88 -5.02"]}, "run_times": ["the ground state of a slab in VASP, in PBEsol and then RPBE and then r²SCAN (78 atoms): 6,715 s on 16 vCPUs (AMD EPYC).", "a core hole of a slab in VASP, in PBEsol and then RPBE and then r²SCAN, 8 runs (78 atoms): 5,303 to 20,040 s each on 16 vCPUs (AMD EPYC, Intel Xeon)."]}